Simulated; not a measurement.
{"formula": "CsK2TlBr4", "space_group": "P2/m", "property": "electric field gradients and quadrupole couplings", "method": {"name": "r²SCAN+rVV10", "program": "dft", "known_error": "In our tests on 74 crystals, 83 quadrupole couplings of various elements lay typically 10% from the measured ones, and within 25% four times in five, though small ones can be far off."}, "notes": ["The gradients are for atoms at rest. Vzz is the tensor's principal value of largest size. A coupling is the size of eQVzz/h, for the isotope's tabulated quadrupole moment Q (Stone, IAEA, INDC(NDS)-0833, 2021). A site's number counts its element's sites in the structure's order.", "Spin–orbit coupling is left out, which can move the gradients at and beside Tl. In our tests it moved some heavy elements' by next to nothing, and Bi's in Bi₂Se₃ by over half.", "We haven't compared a gradient at Tl with measurement, so the known error doesn't cover it.", "The remaining notes are on the crystal's structure and ground state.", "Without spin–orbit coupling, the gap in r²SCAN+rVV10 of a halide of Tl or Pb is typically about 10% too narrow.", "With spin–orbit coupling a gap in r²SCAN+rVV10 is usually too narrow, so it needn't be nearer the real one than the gap without."], "caution": "Some of these results are doubtful; see the notes after them.", "values": {"sites": {"Cs": {"Vzz_1e21_V_per_m2": 2.65, "asymmetry": 0.9, "isotope": "133Cs", "quadrupole_coupling_size_MHz": 0.219, "highest_NQR_line_MHz": 0.043}, "K1": {"Vzz_1e21_V_per_m2": -0.44, "asymmetry": 0.77, "isotope": "39K", "quadrupole_coupling_size_MHz": 0.643, "highest_NQR_line_MHz": 0.352}, "K2": {"Vzz_1e21_V_per_m2": -0.36, "asymmetry": 0.75, "isotope": "39K", "quadrupole_coupling_size_MHz": 0.523, "highest_NQR_line_MHz": 0.285}, "Tl": {"Vzz_1e21_V_per_m2": -2.56, "asymmetry": 0.44}, "Br1": {"Vzz_1e21_V_per_m2": -4.88, "asymmetry": 0.22, "Vzz_axis": "along its bonds to Cs and K", "isotope": "79Br", "quadrupole_coupling_size_MHz": 36.5, "highest_NQR_line_MHz": 18.4}, "Br2": {"Vzz_1e21_V_per_m2": 5.0, "asymmetry": 0.08, "Vzz_axis": "along its bonds to K and Tl", "isotope": "79Br", "quadrupole_coupling_size_MHz": 37.3, "highest_NQR_line_MHz": 18.7}}}, "structure": {"cell": {"a": 8.189, "b": 4.722, "c": 8.329, "beta": 109.04}, "sites": [["Cs", "1a", 0, 0, 0], ["K", "1f", 0, 0.5, 0.5], ["K", "1g", 0.5, 0, 0.5], ["Tl", "1e", 0.5, 0.5, 0], ["Br", "2m", 0.2566, 0, 0.7372], ["Br", "2n", 0.2689, 0.5, 0.2714]], "relaxed_in": "r²SCAN+rVV10", "starting_structure": "a calculated one from the Alexandria database"}, "ground_state": {"method": "r²SCAN+rVV10", "program": "dft", "energy_above_hull_meV_per_atom": 32, "magnetic_order": "none"}, "notes_on_the_results": {"notes": ["By Löwdin's projections, Br1's p orbital along the axis of Vzz holds 1.88 electrons, and the two across it 1.85 each on average; Br2's p orbital along the axis of Vzz holds 1.84 electrons, and the two across it 1.87 each on average. These counts move charge from anions to cations, so they compare only between sites with like neighbours, and to about 0.03 electron. In our tests an imbalance of under 0.2 electron followed the gradient poorly.", "Where the asymmetry is near 1, Vzz's sign and axis say little."]}, "run_times": {"this_property": ["r²SCAN+rVV10 single point with electric field gradients (8 atoms, 120 k-points): 27 s on 4 vCPUs (Intel Xeon).", "r²SCAN+rVV10 single point (8 atoms, 120 k-points): 22 s on 4 vCPUs (Intel Xeon).", "Together these used 3.3 vCPU-minutes."]}}